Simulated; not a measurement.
{"formula": "CaBeTeO5", "space_group": "C2/c", "property": "spin–orbit splittings at the band edges", "method": {"name": "r²SCAN with spin–orbit coupling", "program": "dft", "known_error": "In our tests on 11 semiconductors with no atom heavier than tellurium, r²SCAN's split-off energies were typically 5% under the measured ones (in Carrier and Wei, arXiv:cond-mat/0403409), while its gaps are usually too narrow, and its spin splittings have had only one test against measurement (Sakano et al., arXiv:1205.3005)."}, "notes": ["The bands, and so the gap, were made self-consistent with spin–orbit coupling, with no atom moved.", "The crystal has an inversion, which with time reversal keeps every level twofold, so no band's spins are split.", "The remaining notes are on the crystal's structure and ground state.", "The gap in r²SCAN is typically 20 to 30% too narrow, by our tests."], "structure": {"cell": {"a": 6.517, "b": 8.62, "c": 7.132, "beta": 115.02}, "sites": [["Ca", "4e", 0, 0.3439, 0.25], ["Be", "4e", 0, 0.691, 0.25], ["Te", "4a", 0, 0, 0], ["O", "4e", 0, 0.082, 0.25], ["O", "8f", 0.1013, 0.2021, 0.615], ["O", "8f", 0.1927, 0.4356, 0.9094]], "relaxed_in": "r²SCAN", "starting_structure": "a calculated one from the Alexandria database"}, "values": {"r²SCAN_gap_without_the_coupling_eV": 3.44, "r²SCAN_gap_with_the_coupling_eV": 3.45, "valence_top_at": "Γ", "conduction_bottom_at": "Γ", "valence_spin_splitting_meV": 0, "valence_spin_splitting_coefficient_α_eV_Å": 0, "conduction_spin_splitting_meV": 0, "conduction_spin_splitting_coefficient_α_eV_Å": 0}, "ground_state": {"method": "r²SCAN", "program": "dft", "energy_above_hull_meV_per_atom": 15, "magnetic_order": "none"}, "notes_on_the_results": {"notes": ["Without the coupling, neither edge is a threefold level that lies clear of the other bands, so no split-off energy is given."]}, "run_times": {"this_property": ["r²SCAN+SOC single point with band energies (16 atoms, 48 k-points, with a search for the band edges over many further k-points): 24 s on 16 vCPUs (Intel Xeon)."]}}